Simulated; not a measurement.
{"formula": "NaRhZrO4", "space_group": "Imma", "property": "point defect", "of": {"defect": "Zr vacancy"}, "method": {"name": "HSE06 supercell at one k-point, with the atoms held where r²SCAN left them after a search in PBEsol, and corrected for its size", "program": "VASP 6.6.1, with our DFT code for the band gap and the permittivities, and pydefect 0.10.1 for the correction"}, "notes": ["Charges from +2 to −4 were calculated, in a supercell of 84 atoms whose images lie 10.7 Å apart. There, at one mean-value k-point, away from Γ, VASP relaxed 47 defect structures with PBEsol, and then, with r²SCAN, the best at each charge that the defect held. A relaxation stops, often at its first step in the second functional, once it is predicted to gain under 4 meV more in the first or 8 meV in the second, and that gain is counted. One that runs out of steps may have up to 50 meV left. The size correction (after Kumagai and Oba) uses a static permittivity of 17 to 20 by axis.", "VASP then ran HSE06 on six of the defect's structures and on the perfect cell, with the atoms held. Those are the states that were stable in r²SCAN or might become so, and the hybrid hasn't tested any other charge. The valence-band top is the perfect cell's highest level, moved by r²SCAN's step from its k-point to the true top, and the gap of 3.1 eV is HSE06's by our DFT code.", "The remaining notes are on the crystal's structure and ground state.", "In our tests on compounds of Rh, Ir, Pd, Pt or Au with oxygen or a halogen, the gap in r²SCAN was typically 30 to 50% narrower than HSE06's, which may itself be too wide."], "caution": "Some of these results are doubtful; see the notes after them.", "structure": {"cell": {"a": 6.469, "b": 6.528, "c": 8.451}, "sites": [["Na", "4e", 0, 0.25, 0.6178], ["Rh", "4c", 0.25, 0.25, 0.25], ["Zr", "4a", 0, 0, 0], ["O", "8h", 0, 0.0485, 0.2469], ["O", "8i", 0.2067, 0.25, 0.0043]], "relaxed_in": "r²SCAN", "starting_structure": "a calculated one from the Alexandria database"}, "values": {"stable_charges": null, "transition_levels": null}, "ground_state": {"method": "r²SCAN", "program": "our DFT code", "energy_above_hull_meV_per_atom": 107, "magnetic_order": "none"}, "notes_on_the_results": {"notes": ["Its levels in HSE06 aren't settled, since not every run finished soundly.", "Counting from the valence-band top, the study from r²SCAN's energies, in the same gap, has (0/−2) at 0.90 eV; (−2/−3) at 1.94 eV; (−3/−4) at 2.15 eV. Not all of that study's levels are settled.", "These further numbers aren't settled. By HSE06's own states, at 0, −1, −2, −3 and −4, (−1/−2) lies 0.72 eV above the valence-band top, (−2/−3) lies 1.32 eV below the conduction-band bottom and (−3/−4) lies 1.10 eV below the conduction-band bottom."], "on_the_method": {"known_error": "This sort of defect wasn't checked systematically, but donors' levels deeper than 0.1 eV were 0.3 eV from measured ones on average, and anion vacancies' 0.5 eV."}}, "run_times": {"this_property": ["Our DFT code, r²SCAN single point (14 atoms, 4×4×4 k-mesh): 6 s on 4 vCPUs (Intel Xeon).", "Our DFT code, HSE06 single point with band energies (14 atoms, 4×4×4 k-mesh, bands at 4 k-points): 80 s on 16 vCPUs (Intel Xeon).", "Our DFT code, r²SCAN single point with band energies (14 atoms, 5×5×5 k-mesh, bands at 4 k-points): 10 s on 4 vCPUs (Intel Xeon).", "Our DFT code, r²SCAN DFPT Γ-point phonons, permittivity and Born charges with their ground state (14 atoms, 96 k-points, further k-points of its own for the field's response): 65 s on 16 vCPUs (Intel Xeon).", "pydefect, finite-size charge corrections, 51 runs: 1 to 4 s each on 4 vCPUs, summing to 2.1 min.", "Its runs, timed or not, include those on the perfect crystal, and the semilocal search for the defect's structures."]}}